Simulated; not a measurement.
{"step": "CH3CH2CH2C* → CH3CH2CHC* + H*", "face": "C54-TiSi₂(131)", "about": "Part of a network of reactions for the thermal atomic layer deposition of TiSi2 on itself. The slab was cut from the crystal at rev-vdW-DF2's lattice (a = 4.805, b = 8.267, c = 8.541 Å), and is 7.5 Å thick, with its lowest 50% of atoms held and Si and Ti outermost. In rev-vdW-DF2 its surface energy is 10% above that of the lowest face that was tried, (111), at chemical potentials midway between those of the film's equilibria with its two neighbouring solids. In rev-vdW-DF2's tests of this slab with Cl, CO and an adatom, a finer k-mesh than the energies' moved an energy of adsorption by up to 0.01 eV (0.8%), a wider cell (where the site was the same) by 0.008 eV (0.5%), and more held layers by 0.01 eV (0.7%), where the percentages are of those energies' mean size. By rev-vdW-DF2's static energies this ending would take up more Si even at the film's Si-poor limit, so a lone fragment here binds to a face that would probably be partly covered. The film is taken to be this form of the crystal, though it may grow in another, or be amorphous.", "method": "Plane-wave PAW DFT in our DFT code. rev-vdW-DF2 made the structures and vibrations, from starts that learned potentials proposed, and r²SCAN+rVV10, optB88-vdW and RPBE are single points on those structures. optB88-vdW is close kin to rev-vdW-DF2, so their agreement shows little, and RPBE has no dispersion, so it binds large fragments too weakly. A star marks what is adsorbed. Each fragment is alone in its cell on a clean face, where a film that grows is crowded and rough. Energies are electronic, with no zero-point energy unless they say so. The slab is Ti24Si48, with its lowest 36 atoms held, in a cell of 1.11 nm² by 25 Å, with a dipole correction. Its k-mesh is 2×2 shifted for structures and 3×3 shifted for energies, which are extrapolated from a Gaussian smearing of 0.2 eV. Each energy had a search for lower electronic states. rev-vdW-DF2's also tested for a magnet, and the other methods have spin only where it found one. Wavenumbers are with the slab held still, so by the reduced mass the stretch of a bond to one of its atoms is too low, by up to about half where that atom is much the lighter. Reactants and products are each at their lowest found, and apart, from runs that aren't among those timed here. Atoms count as bonded within 1.22 times the sum of their covalent radii plus 0.1 Å, and hollows of different stacking aren't told apart.", "search": "The learned potential PET-MAD began 18 scans and 40 guesses with the bonds half made, and refined the lowest, which it also tried at 24 other places. Another learned potential climbed from 32 copies of the lowest tops. DFT tried 4 of the lowest paths, and a lower one may exist. Moves between sites and conformers are taken to be faster than the step. One calculator jumped between all these structures, which is the likely cause of any warning on its trajectory's energy.", "known_errors": ["Against 15 barriers of small molecules on Ru, Rh, Ir and NiAl, derived from measurements (three are those of functionals that match molecular beams, one of them RPBE), the mean absolute error was 0.41 eV (46% of the mean size) in rev-vdW-DF2, 0.50 (55%) in r²SCAN+rVV10, 0.35 (39%) in optB88-vdW and 0.16 (18%) in RPBE. On average rev-vdW-DF2 put the 7 from the gas 0.56 eV (77%) too low, the 5 splittings on the surface 0.29 eV (31%) too low and the 3 recombinations 0.28 eV (22%) too high. In rev-vdW-DF2, 29 differences between them of over 0.2 eV (0.87 on average) were 58% off, and 86% had the right sign. So rev-vdW-DF2 missed our pass mark (0.2 eV and 25%, with differences under 50% off and 85% right in sign). RPBE met it. Trends between faces are barely tested. No measured case had a halogen, a precursor or a large ligand, or was on Mo or a silicide.", "A random 162 steps were searched again on PET-MAD alone, about three times as hard and from another seed. In rev-vdW-DF2 its top was over 0.1 eV lower (about 14% of a typical barrier) in 24, and that much higher in 11. Only 10 of the lower ones were converged saddles that lead to the products, and those were at most 0.5 eV lower.", "As a test of the program alone, VASP made r²SCAN+rVV10 single points on the same structures for 1099 steps of smaller fragments without spin. Its barriers differed from our DFT code's by a mean 0.004 eV (0.6% of their mean size), and by at most 0.03."], "outcome": "The top is a saddle that was converged on DFT's forces, with a negative curvature along its mode. DFT relaxations from its two sides gave the structures before and after it. Those could stop at 0.05 eV/Å, so either may be a shelf and no true minimum.", "top_above_the_reactants_eV": {"rev-vdW-DF2": 0.69, "r²SCAN+rVV10": 0.79, "optB88-vdW": 0.77, "RPBE": 0.56, "range": "0.23 eV, 33% of their mean size (0.10 eV without RPBE)"}, "reaction_energy_eV": {"rev-vdW-DF2": 0.14, "r²SCAN+rVV10": 0.26, "optB88-vdW": 0.19, "RPBE": 0.21, "range": "0.12 eV, 60% of their mean size (0.12 eV without RPBE)", "signs": "agree"}, "rates": {"about": "By transition-state theory, at kT/h over the highest in free energy of the top and the two sides, with no tunnelling, diffusion or count of equivalent paths. Where two fragments meet, a constant is per site, and is to be multiplied by both coverages. The adsorbate's atoms vibrate harmonically on a rigid slab, with imaginary modes and those under 50 cm⁻¹ raised to that, which understates the entropy of what is loosely bound.", "°C": [200, 300, 400], "forward": {"rev-vdW-DF2_zero_point_change_to_the_top_eV": -0.17, "rev-vdW-DF2_prefactor_over_the_top_at_300_°C_per_s": "2.9e+13", "log10_rate_constant_per_s": {"rev-vdW-DF2": [7.8, 8.9, 9.6], "r²SCAN+rVV10": [6.8, 8.0, 8.9], "optB88-vdW": [6.9, 8.2, 9.0], "RPBE": [9.2, 10.0, 10.6], "range": [2.4, 2.0, 1.7], "range_without_RPBE": [1.0, 0.9, 0.7]}}, "backward": {"rev-vdW-DF2_zero_point_change_to_the_top_eV": -0.02, "rev-vdW-DF2_prefactor_over_the_top_at_300_°C_per_s": "3.2e+13", "log10_rate_constant_per_s": {"rev-vdW-DF2": [7.8, 8.9, 9.6], "r²SCAN+rVV10": [8.0, 9.1, 9.8], "optB88-vdW": [7.5, 8.6, 9.4], "RPBE": [9.9, 10.6, 11.1], "range": [2.4, 2.0, 1.7], "range_without_RPBE": [0.5, 0.5, 0.4]}}}, "in_rev-vdW-DF2": {"apart": {"CH3CH2CH2C*": "C to 2 Si and 2 Ti; C to 1 Ti; H to 1 Ti", "CH3CH2CHC*": "C to 2 Si and 1 Ti; C to 1 Ti; H to 1 Ti", "H*": "H to 2 Ti"}, "along_the_path": {"before": {"eV_against_the_top_on_the_structures_mesh": -0.32, "parting_C2–H4_Å": 1.17, "bonded": "C to 2 Si and 1 Ti; C to 1 Ti; H to 1 Ti"}, "top": {"eV_against_the_top_on_the_structures_mesh": 0.0, "parting_C2–H4_Å": 1.66, "bonded": "C to 2 Si and 1 Ti; C to 1 Ti; H to 1 Si and 1 Ti"}, "after": {"eV_against_the_top_on_the_structures_mesh": -0.12, "parting_C2–H4_Å": 2.37, "bonded": "C to 2 Si and 1 Ti; C to 1 Ti; H to 1 Si and 2 Ti"}}, "at_the_top": {"bonds_to_the_slab_Å": {"C1–Si(s)": [1.88, 1.9], "C1–Ti(s)": [2.22], "C2–Ti(s)": [2.47], "H4–Si(s)": [1.83], "H4–Ti(s)": [1.86]}, "own_bonds_Å": {"C1–C2": 1.42, "C2–C5": 1.52, "C5–C8": 1.53}, "bader_charge_e": -1.89, "bader_charges_e": {"C1": -1.55, "C2": -0.11, "C5": 0.06, "C8": 0.03}, "work_function_eV": {"clean": 4.38, "with_it": 3.98}, "d_band_centre_of_the_bonded_atoms_when_clean_eV": 1.23, "largest_move_of_a_slab_atom_Å": 0.2, "wavenumbers_cm-1": "740i 50 83 109 199 230 290 407 434 493 631 673 781 873 984 997 1055 1093 1219 1235 1298 1351 1364 1421 1440 1442 1452 2915 2926 2942 2955 3005 3012", "structure_Å": "C1 0.00 0.00 1.05; C2 0.50 1.03 1.87; H3 -0.25 1.70 2.32; H4 1.21 2.24 0.98; C5 1.72 0.82 2.76; H6 2.50 0.28 2.20; H7 2.16 1.80 3.04; C8 1.34 0.03 4.01; H9 0.56 0.55 4.59; H10 0.94 -0.96 3.74; H11 2.21 -0.11 4.67; Ti(s) 0.54 1.44 -0.56; Si(s) 1.06 -1.22 0.05; Si(s) -1.62 0.00 0.10; Si(s) 2.14 3.32 -0.17"}}, "run_times": ["a search for a fragment's poses with the learned potential PET-MAD (83 atoms): 826 s on 16 vCPUs (Intel Xeon).", "a search for a step's saddles with the learned potential PET-MAD (83 atoms): 994 s on 16 vCPUs (AMD EPYC).", "rev-vdW-DF2 search for a saddle and its ends in our DFT code, with the learned potential PET-MAD choosing the steps, 2 runs (83 atoms): 411 to 569 s each on 16 vCPUs (AMD EPYC).", "rev-vdW-DF2 relaxation of a slab in our DFT code (72 atoms): 31 s on 16 vCPUs (AMD EPYC).", "rev-vdW-DF2 single point on a slab in our DFT code, with a search for lower electronic states, 3 runs (72 to 83 atoms): 14 to 632 s each on 16 vCPUs (AMD EPYC, Intel Xeon).", "r²SCAN+rVV10 single point on a slab in our DFT code, with a search for lower electronic states, 2 runs (72 to 83 atoms): 104 to 148 s each on 16 vCPUs (AMD EPYC, Intel Xeon).", "optB88-vdW single point on a slab in our DFT code, with a search for lower electronic states, 2 runs (72 to 83 atoms): 29 to 31 s each on 16 vCPUs (AMD EPYC).", "RPBE single point on a slab in our DFT code, with a search for lower electronic states, 2 runs (72 to 83 atoms): 40 to 42 s each on 16 vCPUs (AMD EPYC, Intel Xeon).", "searches for saddles and their ends with a learned potential, and not DFT (83 atoms): 28 s on one shared H100.", "rev-vdW-DF2 force constants of an adsorbate by finite differences in our DFT code, 2 runs (83 atoms): 506 to 819 s each on 16 vCPUs (Intel Xeon)."]}